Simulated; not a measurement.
{"property": "binding of a point defect to a dislocation", "host": "Si", "host_structure": "diamond-cubic", "dislocation": "30° Shockley partial", "burgers_vector": "1/6⟨112⟩, 2.22 Å long", "line": "⟨110⟩", "glide_plane": "{111}", "form": "glide set, with its core atoms paired along the line", "defect": "interstitial S", "series": ["Interstitials at the 30° Shockley partial in Si, by defect", "Interstitial S at the dislocations of Si, by dislocation", "Interstitial S at the 30° Shockley partial in diamond-cubic elements, by host"], "definition": "The defect's energy in the perfect crystal less that at its best place found at the core, each over the same cell without it, so that a positive value means attraction. The defect is defined by the atoms added and removed, and may take any shape. The main value has the Fermi level at the middle of each method's own gap, and on each side the charge that HSE06 makes stable there, among those found. The cores' own bands keep their filling.", "cell": "A periodic cell of 576 atoms, 15.4 Å long along the line, has two straight dislocations of opposite sign, joined by a ribbon of intrinsic stacking fault. Each lies 18 Å from the nearest other, and the cell was strained to cancel its mean stress, except along the line. One dislocation takes the defect.", "method": "Plane-wave PAW DFT in our DFT code, at 0 K, with no vibrations or spin–orbit coupling. Every run has a cutoff of 330 eV (the middle of its fade, and below the program's default for many elements) and Gaussian smearing of 0.01 eV. r²SCAN relaxed the structures, at its own lattice. The values in HSE06 and a dielectric-dependent r²SCAN hybrid (8.5% exact exchange, which is 1/ε∞ in r²SCAN) are single points on those. Each supercell's energy follows our DFT code's search for lower electronic states, magnetic ones included. The reference is a perfect supercell of 576 atoms with the same length along the line. Forces are under 0.02 eV/Å, at the k-point (¼, ¼, ¼). Charged cells have Kumagai and Oba's correction, with r²SCAN's static permittivity (a mean of 11.7), and the two cells are aligned by the potential at the atoms farthest from the cores. A charge counts only where our own test finds its carriers bound to the defect, and not spread through the cell or along a core. A carrier that only a hybrid's own relaxation would trap is missed.", "search": "At the core the learned potential PET-MAD made 96 relaxations, from unlike hollows and other places and from random leaps. At each charge of the main search another learned potential relaxed 76 starts. In 32 more in all, the interstitial had changed places with a near atom. DFT relaxed 4 structures: the lowest of those. The perfect crystal was searched likewise, with 6 in DFT.", "known_errors": "This kind of calculation missed its small check against measurements. In Si, r²SCAN binds neutral O 44% and neutral B 90% more strongly than measured, and neutral Au 53% more weakly, though measurements average over sites. A weaker check of sites, mostly against images of nitride alloys, passed with 9 of 10: in eight cases in GaN, AlN and diamond (four from one experiment) r²SCAN puts the solute on the observed side of the core, as its size alone would, and in GaN it picks the dislocation that gathers more Al, but not the one that gathers more Mg. Binding energies in other hosts, and the charge levels, are unchecked. In 15 repeats, a cell with 1.8 times the atoms changed r²SCAN's binding by 0.025 eV (3%) on average, and by up to 0.08 eV (20%) for a charged dopant in GaAs. In 5, a longer line changed it by 0.016 eV (1%) on average. In 29 random cases, two searches from different seeds, one twice as wide and neither with exchanges of atoms, gave main values within 0.05 eV in 25. For a vacancy and an interstitial in SiC they differed by 0.6 and 0.7 eV (19 and 66%). In 6 cases the energy at some charge differed by over 0.1 eV, so the other charges and the levels are less sure. On 67 bindings in 14 semiconductors, r²SCAN in VASP differed by 0.024 eV (2%) on average, and at most by 0.18 eV (43%), for Cu in InP. That leaves out five in which VASP ended in another spin state, and those in which it gave no value. In 58 tests of r²SCAN, PBEsol and RPBE on small cells, these settings gave forces within 0.5% of those at 600 eV with the default cores.", "charge": {"at_the_core": 0, "in_the_perfect_crystal": 0}, "binding_energy_eV": {"r²SCAN": 1.82, "HSE06": 1.8, "dielectric-dependent r²SCAN hybrid": 1.86}, "agreement": "All find attraction. They span 0.06 eV, or 3% of their mean size.", "by_charge": {"+2": {"r²SCAN at the core": "not calculated", "r²SCAN in the perfect crystal": "3 Si at 2.10–2.27 Å, 0.0 μB, and metastable, as freeing carriers to a band gains 1.01 eV"}, "+1": {"r²SCAN at the core": "not calculated", "r²SCAN in the perfect crystal": "leaves holes in a band"}, "0": {"r²SCAN at the core": "2 Si at 2.13–2.14 Å, 0.0 μB", "r²SCAN in the perfect crystal": "2 Si at 2.10 Å, 0.0 μB", "binding_eV": {"r²SCAN": 1.82, "HSE06": 1.8}}}, "charge_levels": {"about": "Transitions between the charges that count, in eV above the perfect crystal's valence edge, so with no shallow, hydrogen-like ones. HSE06 has only the charges that r²SCAN makes stable in or near its gap, at the core or in the crystal. The core's are given only within the window in which the clean core stays neutral, as judged by the clean array's bands and by opening a bond to trap two carriers.", "r²SCAN": {"crystal's_gap": 0.77, "in_the_perfect_crystal": "none found", "window": [0.14, 0.73], "at_the_core": "none found", "binding_eV_with_the_Fermi_level_at_the_window's_ends": [1.82, 1.82]}, "HSE06": {"crystal's_gap": 1.15, "in_the_perfect_crystal": "none found", "window": [0.16, 1.11], "at_the_core": "none found", "binding_eV_with_the_Fermi_level_at_the_window's_ends": [1.8, 1.8]}}, "by_place": {"about": "r²SCAN's binding at each unlike place that it relaxed, with the charge 0 there and in the perfect crystal.", "columns": ["x from the core's middle (Å)", "y", "the clean site's volume (% over the crystal's)", "nearest atoms", "binding (eV)"], "rows": [[-0.5, -1.9, 4.7, "2 Si at 2.13–2.14 Å", 1.82], [-0.5, -2.0, 2.8, "2 Si at 2.12–2.13 Å", 1.61], [-0.2, 0.1, 2.3, "2 Si at 2.13–2.17 Å", 1.54], [0.4, 0.3, 2.8, "2 Si at 2.13–2.17 Å", 1.47]]}, "structures_in_r²SCAN": {"about": "Of the main states. Atoms are given in Å from the guest, with z along the line, and at the core y normal to {111}. The crystal's nearest neighbours are 2.36 Å apart. An interstitial's clean site is the six nearest atoms of the clean cell. A Löwdin charge depends on its basis, and suits only a comparison of the two places.", "clean_core": {"period_ang": 7.7, "in_7.70_ang_of_line": {"rings_of_3_4_5_or_7_atoms": {"5": 3}, "atoms_without_their_four_usual_neighbours": {}}, "shortest_and_longest_bonds_ang": {"Si–Si": [2.31, 2.46]}, "least_and_greatest_bond_angle_deg": [90, 126]}, "at_the_core": {"ang_from_the_core's_middle": 1.9, "side": "away from the extra half-plane (stretched)", "clean_site's_Voronoi_volume_percent_over_the_crystal's": 4.7, "electron's_potential_energy_at_the_clean_site_over_the_far_atoms'_eV": -0.17, "nearest_atoms": "2 Si at 2.13–2.14 Å", "host_atoms_that_moved_over_0.3_bonds": 0, "Lowdin_charge_e": -0.25, "moment_added_to_the_cell_muB": 0.0, "atoms": ["S 0.00 0.00 0.00", "Si 0.23 -1.53 1.47", "Si -1.50 -0.42 -1.46", "Si -1.59 1.89 -1.68", "Si 2.43 -0.72 1.62", "Si -0.08 -1.39 -2.99", "Si 2.18 -0.67 -2.42", "Si -1.54 1.65 2.45", "Si -1.26 -0.66 3.01", "Si 2.46 1.66 1.91", "Si -2.56 2.47 0.44", "Si 3.32 -1.47 -0.47", "Si 2.53 1.66 -2.09", "Si 0.50 2.70 -2.48", "Si 0.51 2.65 2.82", "Si -0.03 -3.84 1.11", "Si -3.58 -1.44 -1.11"]}, "in_the_perfect_crystal": {"nearest_atoms": "2 Si at 2.10 Å", "host_atoms_that_moved_over_0.3_bonds": 0, "Lowdin_charge_e": -0.22, "moment_added_to_the_cell_muB": 0.0, "relaxation_volume_from_the_cell's_pressure_ang3": 18.8, "atoms": ["S 0.00 0.00 0.00", "Si 0.86 1.85 0.49", "Si 0.85 -1.85 0.51", "Si -0.31 2.25 -1.52", "Si -1.47 -2.25 0.50", "Si -2.48 -1.20 -1.41", "Si -2.46 1.20 -1.44", "Si 2.01 -2.15 -1.49", "Si -0.29 2.14 2.50", "Si 0.83 -1.17 -3.30", "Si -2.44 1.17 2.37", "Si 0.84 1.21 -3.32", "Si -2.45 -1.21 2.39", "Si 3.16 2.05 0.48", "Si 1.99 -2.05 2.51", "Si -3.59 1.98 0.48", "Si -1.38 -1.98 -3.35"]}}, "run_times": ["r²SCAN relaxation of the host alone in the dipole's cell, with a search for lower electronic states, in our DFT code (576 atoms): 293 s on 32 vCPUs (AMD EPYC).", "a search of a defect's sites and shapes, with the learned potential PET-MAD, 2 runs (576 atoms): 371 to 429 s each on 16 vCPUs (AMD EPYC, Intel Xeon).", "r²SCAN relaxation of the defect in the dipole's cell, with a search for lower electronic states, in our DFT code, 4 runs (577 atoms): 321 to 379 s each on 32 vCPUs (AMD EPYC).", "relaxations with a learned potential, and not DFT, 9 runs (577 atoms): 8 to 24 s each on one shared H100.", "HSE06 single point of the defect in the dipole's cell, with a search for lower electronic states, in our DFT code (577 atoms): 45 s on one H200.", "HSE06 single point of the host alone in the dipole's cell, with a search for lower electronic states, in our DFT code (576 atoms): 46 s on one H100.", "r²SCAN relaxation of carriers that the clean core traps, in the dipole's cell, with a search for lower electronic states, in our DFT code, 2 runs (576 atoms): 335 to 360 s each on 32 vCPUs (AMD EPYC).", "dielectric-dependent r²SCAN hybrid single point of the defect in the dipole's cell, with a search for lower electronic states, in our DFT code (577 atoms): 60 s on one H200.", "dielectric-dependent r²SCAN hybrid single point of the host alone in the dipole's cell, with a search for lower electronic states, in our DFT code (576 atoms): 57 s on one H200.", "r²SCAN relaxation of the host alone in the perfect supercell, with a search for lower electronic states, in our DFT code (576 atoms): 321 s on 32 vCPUs (AMD EPYC).", "r²SCAN relaxation of the defect in the perfect supercell, with a search for lower electronic states, in our DFT code, 6 runs (577 atoms): 330 to 1,102 s each on 32 vCPUs (AMD EPYC).", "HSE06 single point of the defect in the perfect supercell, with a search for lower electronic states, in our DFT code (577 atoms): 52 s on one H100.", "HSE06 single point of the host alone in the perfect supercell, with a search for lower electronic states, in our DFT code (576 atoms): 47 s on one H100.", "dielectric-dependent r²SCAN hybrid single point of the defect in the perfect supercell, with a search for lower electronic states, in our DFT code (577 atoms): 57 s on one H200.", "dielectric-dependent r²SCAN hybrid single point of the host alone in the perfect supercell, with a search for lower electronic states, in our DFT code (576 atoms): 56 s on one H200."]}